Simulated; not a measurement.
{"formula": "Ca2Zn4InGa3", "space_group": "P-4m2", "property": "electric field gradients and quadrupole couplings", "method": {"name": "r²SCAN", "program": "dft", "known_error": "In our tests on 74 crystals, 83 quadrupole couplings of various elements lay typically 10% from the measured ones, and within 25% four times in five, though small ones can be far off."}, "notes": ["The gradients are for atoms at rest. Vzz is the tensor's principal value of largest size. A coupling is the size of eQVzz/h, for the isotope's tabulated quadrupole moment Q (Stone, IAEA, INDC(NDS)-0833, 2021). A site's number counts its element's sites in the structure's order.", "Spin–orbit coupling is left out, which can move the gradients at and beside In. In our tests it moved some heavy elements' by next to nothing, and Bi's in Bi₂Se₃ by over half."], "caution": "Some of these results are doubtful; see the notes after them.", "values": {"sites": {"Ca": {"Vzz_1e21_V_per_m2": 1.27, "asymmetry": 0.08, "isotope": "43Ca", "quadrupole_coupling_size_MHz": 1.26, "highest_NQR_line_MHz": 0.269}, "Zn1": {"Vzz_1e21_V_per_m2": -1.79, "asymmetry": 0.0, "isotope": "67Zn", "quadrupole_coupling_size_MHz": 5.28, "highest_NQR_line_MHz": 1.58}, "Zn2": {"Vzz_1e21_V_per_m2": -1.8, "asymmetry": 0.0, "isotope": "67Zn", "quadrupole_coupling_size_MHz": 5.3, "highest_NQR_line_MHz": 1.59}, "Zn3": {"Vzz_1e21_V_per_m2": -2.79, "asymmetry": 0.21, "isotope": "67Zn", "quadrupole_coupling_size_MHz": 8.24, "highest_NQR_line_MHz": 2.45}, "In": {"Vzz_1e21_V_per_m2": -7.89, "asymmetry": 0.0, "isotope": "115In", "quadrupole_coupling_size_MHz": 147, "highest_NQR_line_MHz": 24.5}, "Ga1": {"Vzz_1e21_V_per_m2": -3.51, "asymmetry": 0.0, "Vzz_axis": "along c", "isotope": "69Ga", "quadrupole_coupling_size_MHz": 14.5, "highest_NQR_line_MHz": 7.25}, "Ga2": {"Vzz_1e21_V_per_m2": -1.43, "asymmetry": 0.02, "Vzz_axis": "along c (towards a neighbouring Zn)", "isotope": "69Ga", "quadrupole_coupling_size_MHz": 5.9, "highest_NQR_line_MHz": 2.95}}}, "structure": {"cell": {"a": 4.22, "c": 11.049}, "sites": [["Ca", "2g", 0, 0.5, 0.2373], ["Zn", "1a", 0, 0, 0], ["Zn", "1b", 0.5, 0.5, 0], ["Zn", "2g", 0, 0.5, 0.6491], ["In", "1c", 0.5, 0.5, 0.5], ["Ga", "1d", 0, 0, 0.5], ["Ga", "2g", 0, 0.5, 0.8697]], "relaxed_in": "r²SCAN", "starting_structure": "a calculated one from the Alexandria database"}, "ground_state": {"method": "r²SCAN", "program": "dft", "energy_above_hull_meV_per_atom": 31, "magnetic_order": "none"}, "notes_on_the_results": {"notes": ["By Löwdin's projections, Ga1's p orbital along the axis of Vzz holds 1.07 electrons, and the two across it 0.80 each on average; Ga2's p orbital along the axis of Vzz holds 1.09 electrons, and the two across it 1.06 each on average. These counts move charge from anions to cations, so they compare only between sites with like neighbours, and to about 0.03 electron. In our tests such counts followed large changes of a gradient, but not always those of about 10%.", "At Ca, Zn1, Zn2, Zn3 and In, a coarser mesh of k-points may change the gradient by up to a quarter, or by 0.04 × 10²¹ V/m² where it is small."]}, "run_times": {"this_property": ["r²SCAN single point with electric field gradients, 2 runs (10 atoms): 14 s (968 k-points) and 25 s (1,960 k-points) on 16 vCPUs (AMD EPYC).", "r²SCAN single point (10 atoms, 432 k-points): 40 s on 4 vCPUs (AMD EPYC).", "Together these used 13 vCPU-minutes."]}}